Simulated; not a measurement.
{"formula": "CsTlSc2Br8", "space_group": "R-3", "property": "effective masses", "method": {"name": "r²SCAN+rVV10 without spin–orbit coupling or phonons, as the bare bands' conductivity masses, averaged over each edge's carriers at 300 K", "program": "The DFT code and BoltzTraP2 26.3.1"}, "notes": ["A carrier's mass is the harmonic mean over directions.", "The distance to the next band is the least at one k-point, among the states within 0.1 eV of the edge.", "Spin–orbit coupling on its heavy atoms can change the masses markedly.", "Coordinates of k are in the reciprocal axes of the conventional cell.", "The remaining notes are on the crystal's structure and ground state.", "The gap of a halide in r²SCAN+rVV10 is typically 25 to 35% too narrow, by our tests."], "caution": "Some of these results are doubtful; see the notes after them.", "values": {"electron_mass_mₑ": 9.1, "electron_masses_by_direction_mₑ": {"in the ab plane": 8.0, "along c": 13}, "electron_density_of_states_mass_mₑ": 12, "effective_density_of_conduction_states_at_300_K_per_cm3": 1e+21, "conduction_bottom_at": "zone-boundary point k = (0, 0.5, 1)", "distance_to_the_next_conduction_band_eV": 0.0, "hole_mass_mₑ": 8.6, "hole_masses_by_direction_mₑ": {"in the ab plane": 6.3, "along c": 31}, "hole_density_of_states_mass_mₑ": 9.4, "effective_density_of_valence_states_at_300_K_per_cm3": 7.3e+20, "valence_top_at": "zone-boundary point k = (0, 0, 1.5)", "distance_to_the_next_valence_band_eV": 0.3}, "structure": {"cell": {"a": 7.269, "c": 29.23}, "sites": [["Cs", "3a", 0, 0, 0], ["Tl", "3b", 0, 0, 0.5], ["Sc", "6c", 0, 0, 0.2548], ["Br", "6c", 0, 0, 0.3396], ["Br", "18f", 0.0153, 0.3869, 0.5614]], "relaxed_in": "r²SCAN+rVV10", "starting_structure": "a calculated one from the Alexandria database"}, "ground_state": {"method": "r²SCAN+rVV10", "program": "dft", "energy_above_hull_meV_per_atom": 120, "magnetic_order": "none"}, "notes_on_the_results": {"on_the_method": {"known_error": "We have no test on bands as narrow as its electrons' and holes', whose masses depend strongly on the functional, and whose real carriers often hop as small polarons."}}, "run_times": {"this_property": ["r²SCAN+rVV10 single point with band energies, 4 runs (12 atoms, 25 k-points): from 5 s (bands at 35 k-points) to 15 s (bands at 320 k-points) on 16 vCPUs, summing to 42 s.", "BoltzTraP2, band interpolation and Boltzmann transport (12 atoms, 10 bands, 259 irreducible k-points): 5 s on 4 vCPUs (Intel Xeon).", "Together these used 12 vCPU-minutes."]}}